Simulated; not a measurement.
{"formula": "PtAgIn4", "space_group": "P4/mmm", "property": "optical response and colour of a metal", "method": {"name": "r²SCAN", "program": "dft", "known_error": "In our tests on 21 metals, its reflectance near 633 nm missed the measured one by 4 percentage points in the median, but by 19 to 28 in copper, TiN and AuAl₂, and in an earlier test by 38 in VN."}, "notes": ["The spectrum is that of independent particles, without local fields or spin–orbit coupling. The free electrons' damping isn't calculated, but taken as 0.1 eV. The transitions between bands are smeared by 0.1 eV, and their lifetimes, which would smooth peaks and dips, are left out.", "A reflectance is a flat surface's at normal incidence, and the colour is that of its mirror reflection in daylight. They and ε are means over polarisations. The film is free-standing and has that mean ε, and the sunlight is AM1.5G. The sphere is far smaller than the wavelength, and a value for a range is a mean over photon energy. The dip is the lowest clear local minimum from 390 to 750 nm, and its place is only rough.", "The lowest plasmon is taken as the first energy at which ε₁ rises through zero with an ε₂ under 2, or under 5 if that zero is sharp. The strongest peak of energy loss can lie far higher. Over 8 eV ε₁ often grazes zero, so the plasmon can be many eV wide, and another zero could have counted. Its energy hasn't been tested against measurement."], "values": {"unscreened_plasma_energy_of_free_electrons_eV": 7.22, "least_unscreened_plasma_energy_over_polarisations_eV": 7.03, "polarisation_of_plasmon_and_onset": "none, as they are those of the mean ε", "lowest_plasmon_eV": 11.1, "interband_onset_eV": null, "reflectance_percent": {"450 nm": 76, "550 nm": 63, "633 nm": 60, "650 nm": 61}, "permittivity_at_633_nm": {"ε1": -6.2, "ε2": 17}, "dip_in_reflectance": {"wavelength_nm": 600, "reflectance_percent": 59}, "interband_ε2": {"0.5 eV": 48, "0.75 eV": 31, "1 eV": 27, "1.25 eV": 20, "1.5 eV": 15, "2 eV": 17, "3 eV": 7.2, "5 eV": 4.0}, "plasmonic_quality_−ε1/ε2_at_633_nm": 0.36, "colour_CIELAB": {"L*": 84, "a*": -1, "b*": -10, "C*": 10}, "sunlight_absorbed_by_an_opaque_piece_percent": 25, "daylight_through_a_10_nm_film_percent": 19, "width_of_hyperbolic_range_eV": 0.0, "absorption_of_a_small_sphere_in_water_um2_per_um3": {"400 to 700 nm": 13, "700 to 1350 nm": 3.8}, "mean_interband_ε2_from_800_to_2500_nm": 26}, "structure": {"cell": {"a": 4.592, "c": 6.5}, "sites": [["Pt", "1a", 0, 0, 0], ["Ag", "1d", 0.5, 0.5, 0.5], ["In", "4i", 0, 0.5, 0.2418]], "relaxed_in": "r²SCAN", "starting_structure": "a calculated one from the Alexandria database"}, "ground_state": {"method": "r²SCAN", "program": "dft", "energy_above_hull_meV_per_atom": 9, "magnetic_order": "none"}, "notes_on_the_results": {"notes": ["The free electrons' plasma energy is 7.22 eV (7.3 across c and 7.0 along c). With the transitions between bands, the lowest plasmon lies at 11.10 eV, where the mean ε₁ rises through zero and ε₂, with the free electrons' part, is 1.1.", "Up to 8 eV, the mean ε₂ of the transitions between bands has a local peak of 24 at 2.3 eV. It is already over 1 at 0.3 eV, the lowest energy that is looked at, so no onset is given. A clear window, in which it stays under 1 just above the plasmon, is looked for only where the plasmon lies under 5 eV.", "Between 0.5 and 5 eV, a small sphere of it in water absorbs with its most prominent peak at 1.96 eV, where its cross-section for each volume is 12 μm² per μm³ and ε is −6.9 + 15i for the polarisation that absorbs most. By 5 eV that cross-section has risen further, to 119. The sphere's plasmon needs ε₁ near −3.5 and a small ε₂."]}, "run_times": {"this_property": ["r²SCAN single point with independent-particle optics (6 atoms, 490 k-points, 44 empty bands, k·p interpolation between the k-points): 11 min on 4 vCPUs (AMD EPYC)."]}}